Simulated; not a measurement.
{"title": "O₂ breaking its O–O bond, on a free monolayer of WS₂", "sort": "an etchant's dissociation", "process": "chemical etching, by neutral molecules or atoms in a vacuum, with no ions, light or solvent", "equation": "the surface + O₂(g) → 2 O (each on 1 S)", "notation": "A star marks an atom that is bound to the rest of the solid, a dot a dangling bond, and (g) one molecule or atom in the gas.", "surface": "a free monolayer of WS₂.", "molecules": ["O₂, oxygen"], "series": [{"series": "A molecule breaks one of its bonds on a bare surface (the surface: a free monolayer of WS₂)", "what_changes": "the etchant", "here": "O₂"}, {"series": "A molecule breaks one of its bonds on a bare surface (the etchant: O₂)", "what_changes": "the surface and its site", "here": "a free monolayer of WS₂"}], "method": {"slab": "The sheet has the bulk crystal's lattice, and one atom is held so that it can't drift. For this record DFT relaxed all but the 1 held atoms of the slab's 48 (W₁₆S₃₂), in a periodic cell of 12.68 by 12.68 Å at 120° (1.39 nm²) that is 20 Å high. The cell's sides and the held atoms' places were set beforehand, with our DFT code, another plane-wave PAW code.", "dft": "Plane-wave PAW DFT in VASP 6.6.1, with a cutoff of 500 eV, a 2×2 mesh of k-points shifted from Γ by 0.5 and 0.5 of a step, Gaussian smearing of 0.01 eV and a dipole correction. Each gas is one molecule in a box, at the same cutoff. The PAW datasets are VASP's O_GW_new, S_h and W_sv_GW, whose projectors are applied in real space on slabs. Structures were converged on r²SCAN+rVV10's own forces, to 0.03 eV/Å unless a doubt says otherwise, by our optimiser, in which a learned potential only chooses the next point. Each energy is then a single point from a fresh start, with its total moment held at a whole number. Where a closed shell on a slab had orbitals that polarise easily, or a narrow gap, a start with opposed moments was tried too, and a triplet if that won, if the gap was narrow or, in r²SCAN+rVV10, if one atom had filled and empty levels close together. A molecule with a small gap was tried at other total moments. Other methods began from r²SCAN+rVV10's moments, and on a slab kept an open shell's total. The lowest state is given, and that search can miss a lower one. The values in HSE06-D3(BJ), rev-vdW-DF2 and RPBE are such single points on r²SCAN+rVV10's structures, and not those methods' own minima or saddles. RPBE has no dispersion term, so can put a state that dispersion binds, as it does a large adsorbed molecule, far too high. Short launches in RPBE start each run, seed its spins, and print the charges of r²SCAN+rVV10's orbitals, which they then hold still. Their energies and forces, of which VASP can warn, aren't used. HSE06's exact exchange is on VASP's coarser grid (PRECFOCK = Fast), which by an estimate puts about 1% of such cases off by 0.02 to 0.05 eV, or over 10% of a small value.", "search": "Paths were searched with the potential PET-MAD (PET-MAD-S 1.6, learned from r²SCAN without spin), with D3(BJ) added. From 2 choices of reacting atoms it relaxed 290 poses with the bonds half made, tried to climb from 23 of them to saddles, and drove the bonds from 30 other starts, and found 21 paths, repeats included. The choices were of these sorts: with only O drawn to S; with O drawn to S and O to S. One of the lowest paths was then tried in DFT. A path, or another reaction altogether, may exist. Beside those counts, a second search from 30 new starts, with another learned potential, offered DFT two further paths.", "zero_point_terms": "They are harmonic, from the vibrations of 9 atoms at and around the reacting bonds, with all the others held. DFT's are from central differences of 0.03 Å, which soften the turning of an X–H, so that a free H₂'s or HF's reads up to about 200i cm⁻¹. "}, "known_errors": ["This sort of step hasn't been checked against measurements. Where 17 saddles from the same search were set against experiments, mostly for small molecules on silicon and metals, r²SCAN+rVV10's energy from the gas was off by 0.38 eV on average (70% of their mean size), and too low in 16. These checks, and any counts of repeated searches, are from calculations in our DFT code, another code. The quickest 26 of 28 steps that were searched afresh in both codes had the same sort of outcome, though in one a search found only a part of the path. Their r²SCAN+rVV10 barriers and other energies differed by a mean 0.018 eV (under 2%), and by at most 0.05 eV but for two reaction energies (0.13 and 0.28 eV), whose searches probably found different products. The other 2 weren't compared.", "In a random 44 steps with a whole barrier, a harder search from another seed moved that by a mean 0.04 eV (3%), and lowered no highest saddle by over 0.05 eV, but in two it found only a barrier 0.3 or 0.5 eV (5 or 48%) higher. Of eight with a partial or stray path, it lowered one by 1.05 eV (75% of those barriers' mean). Of 11 with no barrier, it gave a saddle in one. ", "Energies are electronic ones, extrapolated to no smearing, with no zero-point, thermal or entropy terms and no spin–orbit coupling. They hold for this slab and coverage, and the slab's size wasn't varied for this case."], "reacting_bonds": {"mechanism_searched": "One O–O bond parts. The halves were drawn towards open atoms of the surface, but are free to end anywhere, or to part further.", "where_the_product's_search_began": "with O drawn to S and O to S", "bonds_to_break": ["O49–O50"], "pairs_that_the_search_drew_together": ["S33–O49", "S34–O50"]}, "outcome": "No path for this step was found, so the barrier is unknown. The search ended thus: “The search hadn't ended after 139 DFT calculations.” The product is the lowest that a separate search with the potential found, relaxed by DFT.", "values": [{"quantity": "barrier", "definition": "No path was found.", "eV": null}, {"quantity": "adsorption energy", "definition": "The energy of the adsorbed complex less that of the reactants apart. It's negative where the gas binds, before it reacts. Only places near the reacting sites were searched.", "eV": {"r²SCAN+rVV10": -0.11, "HSE06-D3(BJ)": -0.12, "rev-vdW-DF2": -0.1, "RPBE": 0.06}, "agreement": "The slab's 3 methods with dispersion agree on the sign, and span 0.02 eV, or 18% of r²SCAN+rVV10's value. RPBE, without dispersion, has the opposite sign to r²SCAN+rVV10.", "zero_point_term_to_add_eV": {"r²SCAN+rVV10": 0.01}}, {"quantity": "reaction energy", "definition": "The energy of the surface after the step less that of the reactants apart. It's negative where the step releases energy.", "eV": {"r²SCAN+rVV10": -0.78, "HSE06-D3(BJ)": -0.65, "rev-vdW-DF2": -0.75, "RPBE": -0.2}, "agreement": "The slab's 3 methods with dispersion agree on the sign, and span 0.13 eV, or 17% of r²SCAN+rVV10's value. RPBE, without dispersion, has the same sign as r²SCAN+rVV10.", "zero_point_term_to_add_eV": {"r²SCAN+rVV10": 0.1}}], "states": {"about": "All of these are r²SCAN+rVV10's, unless a key names another method. An atom's number is its place in the cell, and a bonded neighbour is any atom within about 1.3 times the sum of the covalent radii, which at a saddle can be a mere contact. Energies count from the surface before the step, with any arriving gas far away. Stiff vibrations are the harmonic ones above 1300 cm⁻¹, of the atoms around the reacting bonds alone. An atom's moment is that within its Voronoi cell. A slab's gap and edges are those of the whole thin slab at its k-points, surface states and underside included, so they aren't the material's own. Those points omit Γ, so they can overstate even the slab's gap, and serve only to compare states. Where a molecule has no bound empty level, its LUMO is a state of its box. The dipole is the whole cell's, and is positive where its positive end is on top. Bader's charges are from VASP's smooth valence density, in basins that critic2 found, and in tests lay up to 0.23 e from those of our DFT code (about 6% of Si's, and 10% of H's). ", "in_order": [{"state": "the surface before the step", "is": "a minimum", "bonded_neighbours_Å": {"S33": "W21 2.41, W20 2.41, W17 2.41", "S34": "W22 2.41, W17 2.41, W18 2.41"}, "bader_charges_e": {"S33": -0.71, "S34": -0.71}, "gap_eV": {"r²SCAN+rVV10": 2.11, "HSE06-D3(BJ)": 2.49}, "band_edges_from_the_vacuum_eV": {"r²SCAN+rVV10": {"highest_filled": -6.01, "lowest_empty": -3.9}, "HSE06-D3(BJ)": {"highest_filled": -6.18, "lowest_empty": -3.69}}, "dipole_e_Å": 0.0}, {"state": "the arriving gas", "is": "a molecule of O₂", "lengths_Å": {"O49–O50": 1.21}, "stiff_vibrations_per_cm": [1638], "bonded_neighbours_Å": {"O49": "O50 1.21", "O50": "O49 1.21"}, "bader_charges_e": {"O49": 0.0, "O50": 0.0}, "moments_muB": {"molecule": 2.0, "O49": 1.0, "O50": 1.0}, "homo_lumo_gap_eV": {"r²SCAN+rVV10": 3.45, "HSE06-D3(BJ)": 5.28}}, {"state": "the adsorbed complex", "is": "a minimum off the path, the lowest that was found with the gas whole, which may lie at another site", "energy_eV": -0.11, "lengths_Å": {"O49–O50": 1.21, "O50–S33": 3.48, "O50–S37": 3.51}, "stiff_vibrations_per_cm": [1633], "bonded_neighbours_Å": {"S33": "W20 2.40, W21 2.41, W17 2.41", "S37": "W24 2.40, W25 2.41, W21 2.41", "O49": "O50 1.21", "O50": "O49 1.21"}, "bader_charges_e": {"S33": -0.71, "S37": -0.71, "O49": -0.01, "O50": -0.01, "sum over the atoms from the gas": -0.01}, "moments_muB": {"cell": 2.0, "O49": 1.0, "O50": 1.0}, "gap_eV": {"r²SCAN+rVV10": 1.89, "HSE06-D3(BJ)": 2.48}, "dipole_e_Å": 0.0}, {"state": "the surface after the step", "is": "a minimum", "energy_eV": -0.78, "lengths_Å": {"O49–O50": 3.26, "S33–O49": 1.47, "S34–O50": 1.47}, "bonded_neighbours_Å": {"S33": "O49 1.47, W20 2.37, W21 2.38, W17 2.38", "S34": "O50 1.47, W18 2.37, W22 2.38, W17 2.38", "O49": "S33 1.47", "O50": "S34 1.47"}, "bader_charges_e": {"S33": 0.44, "S34": 0.44, "O49": -1.16, "O50": -1.16, "sum over the atoms from the gas": -2.32}, "gap_eV": {"r²SCAN+rVV10": 2.02, "HSE06-D3(BJ)": 2.38}, "band_edges_from_the_vacuum_eV": {"r²SCAN+rVV10": {"highest_filled": -6.52, "lowest_empty": -4.5}, "HSE06-D3(BJ)": {"highest_filled": -6.74, "lowest_empty": -4.36}}, "dipole_e_Å": -0.45}]}, "structures": {"about": "Positions in Å of the reacting groups and the atoms that hold them, with the vacuum along +z. The minima and saddles are r²SCAN+rVV10's. The slab is periodic in its plane, so two bonded atoms may be printed a cell apart.", "the surface before the step": "W17 0.00 1.83 7.56; W18 -1.59 4.58 7.56; W20 1.59 -0.92 7.56; W21 3.17 1.83 7.56; W22 1.59 4.58 7.56; S33 1.59 0.92 9.12; S34 0.00 3.66 9.12", "the surface after the step": "W17 -0.04 1.82 7.53; W18 -1.63 4.61 7.53; W20 1.58 -0.94 7.53; W21 3.19 1.86 7.54; W22 1.60 4.60 7.54; S33 1.58 0.91 9.01; S34 -0.02 3.68 9.01; O49 1.58 0.88 10.48; O50 -0.05 3.70 10.48"}, "run_times": ["search for the step's paths with the learned potential PET-MAD and D3(BJ), 2 runs (50 atoms): 787 to 1,202 s each on 16 vCPUs (AMD EPYC).", "starts for a second search with the learned potential PET-MAD and D3(BJ), 2 runs (50 atoms): 100 to 110 s each on 8 vCPUs (AMD EPYC).", "searches for saddles and their ends with a learned potential, and not DFT, 2 runs (50 atoms): 96 to 121 s each on one shared H100.", "single points on a second search's paths with the learned potential PET-MAD and D3(BJ), 2 runs (50 atoms): 24 to 29 s each on 4 vCPUs (AMD EPYC, Intel Xeon).", "r²SCAN+rVV10 relaxation in VASP, with the learned potential PET-MAD choosing the steps, 7 runs (48 to 50 atoms): 432 to 7,740 s each on 32 vCPUs (AMD EPYC).", "r²SCAN+rVV10 single point in VASP, after a rough start in RPBE, 7 runs (48 to 50 atoms): 819 to 4,179 s each on 32 vCPUs (AMD EPYC, Intel Xeon).", "r²SCAN+rVV10 relaxation of a molecule in VASP, with the learned potential PET-MAD choosing the steps (2 atoms): 359 s on 8 vCPUs (AMD EPYC).", "r²SCAN+rVV10 single point of a molecule in VASP, after a rough start in RPBE (2 atoms): 502 s on 8 vCPUs (AMD EPYC).", "r²SCAN+rVV10 search for saddles and their ends in VASP, with the learned potential PET-MAD choosing the steps, 2 runs (50 atoms): 87,072 to 87,251 s each on 32 vCPUs (AMD EPYC, Intel Xeon).", "search for the lowest product with the learned potential PET-MAD and D3(BJ) (50 atoms): 74 s on 16 vCPUs (Intel Xeon).", "rev-vdW-DF2 single point of a molecule in VASP, after a rough start in RPBE (2 atoms): 573 s on 8 vCPUs (AMD EPYC).", "RPBE single point of a molecule in VASP, after a rough start in RPBE (2 atoms): 267 s on 8 vCPUs (AMD EPYC).", "HSE06-D3(BJ) single point of a molecule in VASP, after a rough start in RPBE (2 atoms): 186 s on 8 vCPUs (AMD EPYC).", "rev-vdW-DF2 single point in VASP, after a rough start in RPBE, 2 runs (48 to 50 atoms): 997 to 1,136 s each on 16 vCPUs (AMD EPYC, Intel Xeon).", "RPBE single point in VASP, after a rough start in RPBE, 2 runs (48 to 50 atoms): 686 to 791 s each on 16 vCPUs (AMD EPYC).", "HSE06-D3(BJ) single point in VASP, after a rough start in RPBE, 4 runs (48 to 50 atoms): 2,146 to 20,453 s each on 32 vCPUs (AMD EPYC, Intel Xeon).", "r²SCAN+rVV10 force constants by finite differences in VASP, 4 runs (48 to 50 atoms): 3,486 to 11,538 s each on 32 vCPUs (AMD EPYC, Intel Xeon).", "r²SCAN+rVV10 force constants by finite differences in VASP (2 atoms): 1,405 s on 8 vCPUs (AMD EPYC).", "rev-vdW-DF2 single point in VASP, after a rough start in RPBE, 2 runs (50 atoms): 327 to 423 s each on 32 vCPUs (AMD EPYC, Intel Xeon).", "RPBE single point in VASP, after a rough start in RPBE, 2 runs (50 atoms): 220 to 273 s each on 32 vCPUs (AMD EPYC, Intel Xeon)."]}